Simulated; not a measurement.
{"formula": "ZrO2", "space_group": "Pca2_1", "property": "a dopant's or impurity's charge states, levels and formation energy", "of": {"defect": "As on Zr's site"}, "series": ["Guests on Zr's site in ZrO2 (Pca2_1)", "As on Zr's site in different crystals"], "results": {"r²SCAN": {"method": {"name": "r²SCAN supercell at one k-point, searched from several starting structures in PBEsol, with more supplied afterwards, corrected for its size, and set against HSE06's band edges, with the energies of the states that are stable or nearly so from a larger supercell of 192 atoms", "program": "VASP 6.6.1 for the supercells and the alignment of the band edges, and our DFT code for the host's permittivities, gap in HSE06 and competing phases, with our own scripts for the search, the relaxations and the size correction", "known_error": "As it's run here, 16 levels of single donors were 0.12 eV from measured ones on average, or 39% of their mean depth. It gave no value for 4 more, which may be the harder ones. The tests of the method as it's run here weren't blind: the calculation, and our rules for which values count, were refined after results on those cases had been seen, though nothing was fitted to them. With earlier builds and no larger supercell, a blind test missed our pass mark on 20 donors, whose depths were 0.15 eV from measured ones on average (75% of the mean depth). Formation energies were checked only for 8 interstitial 3d metals in Si, and were 0.43 eV (16%) from measured ones on average, and mostly too low.", "formation_energies": "They are VASP's, all lowered by 0.02 eV, which is our DFT code's difference from it on single points at a charge of −1, each with its own elements. That is because VASP's PAW files here are lighter."}, "values": {"host_band_gap_in_HSE06_eV": 5.5, "stable_charges": [1, -1, -3, -5], "further_charges_may_be_stable": true, "transition_levels": [{"charges": "+1/-1", "above_valence_band_eV": 2.48, "below_conduction_band_eV": 3.02}, {"charges": "-1/-3", "above_valence_band_eV": 4.51, "below_conduction_band_eV": 0.98}, {"charges": "-3/-5", "above_valence_band_eV": 4.75, "below_conduction_band_eV": 0.75}], "formation_energy_with_fermi_level_at_valence_band_top_eV": {"+1": -1.09, "0": 1.77, "-1": 3.87, "-2": 8.82, "-3": 12.89, "-4": 18.12, "-5": 22.4}, "formation_energy_with_fermi_level_in_mid_gap_eV": 1.12, "growth_for_these_energies": {"favours_the_defect": "most", "chemical_potentials_from_elements_at_0_K_eV": {"As": -0.72, "Zr": -7.93}, "in_equilibrium_with": ["solid As₂O₃ from the Materials Project", "solid Zr₂O(AsO₄)₂ (structure by analogy)"]}, "capture_of_a_carrier": {"charge_before": 0, "captures": "hole", "zero_phonon_line_eV": 2.85, "relaxation_energy_eV": 1.69, "mean_phonon_energy_meV": 42, "huang_rhys_factor": 40.0, "classical_barrier_to_nonradiative_capture_eV": 0.2, "emission_peak_if_radiative_eV": 1.17, "emission_width_at_300_K_eV": 0.77}}, "bader_charges": {"method": "Bader's partition of r²SCAN's density in our DFT code, on VASP's structures and spins, in units of e. They are usually much smaller than formal charges.", "by_the_cell's_charge": {"+1": {"guest": 2.8, "atom_that_it_replaces": 2.69, "nearest_neighbours": [{"element": "O", "count": 6, "mean_charge": -1.29, "in_the_perfect_crystal": -1.35}]}, "−1": {"guest": 1.85, "atom_that_it_replaces": 2.69, "nearest_neighbours": [{"element": "O", "count": 3, "mean_charge": -1.32, "in_the_perfect_crystal": -1.34}]}, "−3": {"guest": 0.83, "atom_that_it_replaces": 2.69, "nearest_neighbours": [{"element": "O", "count": 2, "mean_charge": -1.31, "in_the_perfect_crystal": -1.34}]}, "−5": {"guest": -0.11, "atom_that_it_replaces": 2.69, "nearest_neighbours": [{"element": "O", "count": 2, "mean_charge": -1.3, "in_the_perfect_crystal": -1.34}]}}}, "second_code": {"method": "Our DFT code repeated the stable states in r²SCAN as single points on VASP's structures and spins, with its own PAW files and its own energies of the elements. It then searched each for a lower electronic state, with the spin free and the atoms held. The structures, the band edges, any change in a larger supercell and any hydrogen-like estimate are taken from the first calculation, so those aren't checked.", "levels_above_valence_band": {"(+1/−1)": {"VASP_eV": 2.48, "dft_eV": 2.48, "difference_as_percent_of_the_gap": 0.1}, "(−1/−3)": {"VASP_eV": 4.51, "dft_eV": 4.5, "difference_as_percent_of_the_gap": -0.3}, "(−3/−5)": {"VASP_eV": 4.75, "dft_eV": 4.74, "difference_as_percent_of_the_gap": -0.2}}, "formation_energy_from_the_elements_in_mid_gap": {"VASP_eV": 8.35, "dft_eV": 8.33, "difference_as_percent": -0.2}, "search_by_charge": {"+1": "It found no state more than 0.05 eV lower.", "−1": "It found no state more than 0.05 eV lower.", "−3": "It found no state more than 0.05 eV lower.", "−5": "It found no state more than 0.05 eV lower."}}, "g0w0": {"method": "Our DFT code ran G₀W₀ from r²SCAN, without spin–orbit coupling, on the host's own cell, with a k-mesh of 3×3×3, and on the defect's closed shells, with the supercell's 96 sites and one k-point. A closed shell's quasiparticle gives the level with the atoms held, and our own code corrects that for the cell's size, taking its charge as a point. VASP's energy of the relaxation that follows is added where an electron leaves, and subtracted where one arrives. A level that takes several electrons at once is the mean of its steps. These levels weren't converged in the cell's size or checked against measurements, and a d or f level can depend strongly on the functional from which G₀W₀ starts.", "host's_gap_eV": 5.74, "levels": {"(+1/−1)": {"r²SCAN's_level_as_percent_of_HSE06's_gap": 45, "G₀W₀'s_level_above_its_valence_band_eV": 2.53, "as_percent_of_its_gap": 44, "steps": [{"from_charge": 1, "to_charge": 0, "G₀W₀'s_level_with_the_atoms_held_eV": 5.02, "r²SCAN's_relaxation_energy_eV": 1.9, "change_in_a_larger_supercell_eV": -0.04}, {"from_charge": -1, "to_charge": 0, "G₀W₀'s_level_with_the_atoms_held_eV": 1.09, "r²SCAN's_relaxation_energy_eV": 0.9, "change_in_a_larger_supercell_eV": -0.01}]}}}}, "HSE06": {"method": {"name": "HSE06 supercell at one k-point, with the atoms relaxed from where r²SCAN left them after a search in PBEsol, and from the structures that were supplied afterwards, and corrected for its size, with r²SCAN's changes of energy in a larger supercell of 192 atoms", "program": "Our DFT code, after the semilocal runs in VASP 6.6.1, with our own scripts for the search, the relaxations and the size correction", "known_error": "As it's run here, 19 levels of single donors were 0.10 eV from measured ones on average, or 32% of their mean depth. It gave no value for 1 more, which may be the harder ones. The tests of the method as it's run here weren't blind: the calculation, and our rules for which values count, were refined after results on those cases had been seen, though nothing was fitted to them. With an earlier build of VASP, no larger supercell and the atoms held, a blind test missed our pass mark on 20 donors, whose depths were 0.13 eV from measured ones on average (59% of the mean depth)."}, "values": {"host_band_gap_eV": 5.53, "stable_charges": [1, -1, -3, -5], "further_charges_may_be_stable": true, "transition_levels": [{"charges": "+1/-1", "above_valence_band_eV": 2.54, "below_conduction_band_eV": 2.99}, {"charges": "-1/-3", "above_valence_band_eV": 4.61, "below_conduction_band_eV": 0.92}, {"charges": "-3/-5", "above_valence_band_eV": 4.78, "below_conduction_band_eV": 0.75}]}}, "DD-RSH-CAM": {"method": {"name": "DD-RSH-CAM supercell at one k-point, with the atoms relaxed from where r²SCAN left them after a search in PBEsol, and from the structures that were supplied afterwards, and corrected for its size, with r²SCAN's changes of energy in a larger supercell of 192 atoms", "program": "Our DFT code, after the semilocal runs in VASP 6.6.1, with our own scripts for the search, the relaxations and the size correction", "known_error": "As it's run here, 20 levels of single donors were 0.15 eV from measured ones on average, or 50% of their mean depth, and mostly too deep. The tests of the method as it's run here weren't blind: the calculation, and our rules for which values count, were refined after results on those cases had been seen, though nothing was fitted to them. With an earlier build of VASP, no larger supercell and the atoms held, a blind test missed our pass mark on 17 donors, whose depths were 0.19 eV from measured ones on average (79% of the mean depth)."}, "values": {"host_band_gap_eV": 6.48, "stable_charges": [1, -1, -3, -5], "further_charges_may_be_stable": true, "transition_levels": [{"charges": "+1/-1", "above_valence_band_eV": 3.24, "below_conduction_band_eV": 3.24}, {"charges": "-1/-3", "above_valence_band_eV": 5.27, "below_conduction_band_eV": 1.21}, {"charges": "-3/-5", "above_valence_band_eV": 5.37, "below_conduction_band_eV": 1.1}]}}}, "agreement": "The functionals r²SCAN, HSE06 and DD-RSH-CAM agree that this defect can turn positive (a donor level) or negative (an acceptor level), and that it is stable at a charge of +1, −1, −3 and −5. A level counts here however deep it is, and needn't dope the crystal. Further charges may be stable in each. Of the levels that can be compared, (+1/−1) differs most: r²SCAN, HSE06 and DD-RSH-CAM put it 45%, 46% and 50% of the way up their gaps, and differ by 5% of the gap. These results aren't independent: they share the structures that were supplied, the hybrids otherwise start from r²SCAN's structures and spins, or from each other's, and try no other charge, and r²SCAN takes HSE06's band edges.", "formation_energy_from_the_elements_in_mid_gap": {"about": "The guest comes from its element at 0 K, and any atom that it replaces returns to its own, so no compound limits their chemical potentials. The Fermi level is in the middle of HSE06's gap, and each method has its own lowest charge there. The elements have r²SCAN's structures and magnetic orders in each method, but for weak moments and moves worth under 0.05 eV, and any change that r²SCAN found in a larger supercell is added in each. Unless it's noted otherwise, the r²SCAN and rev-vdW-DF2 values are VASP's, shifted by our DFT code's difference from it on single points in r²SCAN. The HSE06 value comes from the same code and supercells as its levels, with no dispersion forces. The rev-vdW-DF2 value comes from single points in VASP on r²SCAN's structures and spins, at each charge within 0.5 eV of the lowest in r²SCAN. HSE06's and rev-vdW-DF2's formation energies haven't been checked against measurements. HSE06's value rests on elemental Zr, and a hybrid is poorly suited to a metal with partly filled d bands.", "r²SCAN": {"program": "VASP, shifted towards our DFT code", "charge": -1, "energy_eV": 8.33}, "HSE06": {"program": "our DFT code", "charge": -1, "energy_eV": 8.19, "by_charge_with_fermi_level_at_valence_band_top_eV": {"+1": 5.87, "−1": 10.95, "−3": 20.17, "−5": 29.74}}, "rev-vdW-DF2": {"program": "VASP, shifted towards our DFT code", "charge": -1, "energy_eV": 7.51}, "agreement": {"on_the_sign": "they agree", "spread_eV": 0.82, "spread_as_percent_of_the_mean_size": 10}}, "explaining_quantities": {"about": "These are for the first supercell, and the charges that came out stable, except those whose energy is only an estimate. Each functional relaxes from the last one's structure, and stops once it's predicted to gain under 8 meV more (16 in r²SCAN, after its first step), so distances may be a few hundredths of an Å off its own minimum, or still the last one's. One k-point can split bonds that should be equal, by as much as 6% for a soft centre in a narrow gap, and so a splitting of that size doesn't show a real distortion. A guest's move off its site may be false too. Orbitals are Kohn–Sham ones at the supercell's one k-point, which misses the band edges, and count from that functional's own valence-band top with no correction for the cell's charge, so they aren't transition levels. The nearest atoms needn't all be bonded.", "host_band_edges_on_r²SCAN's_structure_with_the_mean_potentials_aligned": {"r²SCAN": {"valence_band_top_eV": 0.0, "conduction_band_bottom_eV": 4.39}, "HSE06": {"valence_band_top_eV": -0.73, "conduction_band_bottom_eV": 4.77}}, "host_static_permittivity_in_r²SCAN_principal_values": [21.9, 27.6, 28.1], "r²SCAN": {"moments_and_shares": "within VASP's atomic spheres", "nearest_atoms_of_the_replaced_atom_Å": {"O": [2.04, 2.13, 2.14, 2.16, 2.16, 2.26, 2.26]}, "by_charge": {"+1": {"nearest_atoms_Å": {"O": [1.8, 1.84, 1.88, 1.89, 1.89, 2.04, 2.98]}, "guest_off_its_site_Å": 0.29, "largest_move_of_a_host_atom_Å": 0.43, "the_cell's_moment_μB": 0, "highest_filled_orbital": {"eV": -0.07, "percent_on_the_guest": 0}, "lowest_empty_orbital": {"eV": 3.69, "percent_on_the_guest": 26}}, "-1": {"nearest_atoms_Å": {"O": [1.84, 1.88, 1.92, 2.45, 2.47, 2.65, 2.75]}, "guest_off_its_site_Å": 0.37, "largest_move_of_a_host_atom_Å": 0.3, "the_cell's_moment_μB": 0, "highest_filled_orbital": {"eV": 0.94, "percent_on_the_guest": 27}, "lowest_empty_orbital": {"eV": 4.43, "percent_on_the_guest": 0}}, "-3": {"no_atom_moved_in_this_functional": true, "nearest_atoms_Å": {"O": [1.82, 1.89, 2.72, 2.75, 2.79, 2.95, 3.01]}, "guest_off_its_site_Å": 0.82, "largest_move_of_a_host_atom_Å": 1.1, "the_cell's_moment_μB": 0, "highest_filled_orbital": {"eV": 2.63, "percent_on_the_guest": 40}, "lowest_empty_orbital": {"eV": 4.41, "percent_on_the_guest": 1}}, "-5": {"nearest_atoms_Å": {"O": [2.02, 2.27, 2.47, 2.78], "Zr": [2.65, 2.79, 2.91]}, "guest_off_its_site_Å": 1.1, "largest_move_of_a_host_atom_Å": 0.96, "the_cell's_moment_μB": 0, "highest_filled_orbital": {"eV": 2.5, "percent_on_the_guest": 34}, "lowest_empty_orbital": {"eV": 4.47, "percent_on_the_guest": 0}}}}, "HSE06": {"moments_and_shares": "Hirshfeld's and Voronoi's, in our DFT code", "nearest_atoms_of_the_replaced_atom_Å": {"O": [2.04, 2.13, 2.13, 2.15, 2.16, 2.26, 2.29]}, "by_charge": {"+1": {"nearest_atoms_Å": {"O": [1.78, 1.82, 1.86, 1.87, 1.88, 2.04, 3.04]}, "guest_off_its_site_Å": 0.28, "largest_move_of_a_host_atom_Å": 0.47, "the_cell's_moment_μB": 0, "highest_filled_orbital": {"eV": -0.07, "percent_on_the_guest": 0}, "lowest_empty_orbital": {"eV": 5.07, "percent_on_the_guest": 18}}, "-1": {"nearest_atoms_Å": {"O": [1.82, 1.84, 1.89, 2.53, 2.55, 2.69, 2.84]}, "guest_off_its_site_Å": 0.42, "largest_move_of_a_host_atom_Å": 0.33, "the_cell's_moment_μB": 0, "highest_filled_orbital": {"eV": 1.11, "percent_on_the_guest": 30}, "lowest_empty_orbital": {"eV": 5.57, "percent_on_the_guest": 0}}, "-3": {"nearest_atoms_Å": {"O": [1.82, 1.88, 2.72, 2.8, 2.85, 2.92], "Zr": [3.01]}, "guest_off_its_site_Å": 0.85, "largest_move_of_a_host_atom_Å": 1.11, "the_cell's_moment_μB": 0, "highest_filled_orbital": {"eV": 2.98, "percent_on_the_guest": 45}, "lowest_empty_orbital": {"eV": 5.53, "percent_on_the_guest": 2}}, "-5": {"nearest_atoms_Å": {"O": [2.02, 2.24, 2.51, 2.8], "Zr": [2.63, 2.78, 2.91]}, "guest_off_its_site_Å": 1.11, "largest_move_of_a_host_atom_Å": 0.96, "the_cell's_moment_μB": 0, "highest_filled_orbital": {"eV": 2.87, "percent_on_the_guest": 40}, "lowest_empty_orbital": {"eV": 5.59, "percent_on_the_guest": 0}}}}, "DD-RSH-CAM": {"moments_and_shares": "Hirshfeld's and Voronoi's, in our DFT code", "nearest_atoms_of_the_replaced_atom_Å": {"O": [2.04, 2.12, 2.12, 2.13, 2.17, 2.26, 2.32]}, "by_charge": {"+1": {"nearest_atoms_Å": {"O": [1.77, 1.81, 1.83, 1.85, 1.88, 2.05, 3.08]}, "guest_off_its_site_Å": 0.28, "largest_move_of_a_host_atom_Å": 0.49, "the_cell's_moment_μB": 0, "highest_filled_orbital": {"eV": -0.06, "percent_on_the_guest": 0}, "lowest_empty_orbital": {"eV": 6.22, "percent_on_the_guest": 15}}, "-1": {"nearest_atoms_Å": {"O": [1.79, 1.81, 1.85, 2.58, 2.63, 2.72, 2.91]}, "guest_off_its_site_Å": 0.46, "largest_move_of_a_host_atom_Å": 0.36, "the_cell's_moment_μB": 0, "highest_filled_orbital": {"eV": 1.37, "percent_on_the_guest": 34}, "lowest_empty_orbital": {"eV": 6.52, "percent_on_the_guest": 0}}, "-3": {"nearest_atoms_Å": {"O": [1.8, 1.86, 2.72, 2.85, 2.89, 2.9], "Zr": [2.98]}, "guest_off_its_site_Å": 0.87, "largest_move_of_a_host_atom_Å": 1.12, "the_cell's_moment_μB": 0, "highest_filled_orbital": {"eV": 3.29, "percent_on_the_guest": 46}, "lowest_empty_orbital": {"eV": 6.47, "percent_on_the_guest": 3}}, "-5": {"nearest_atoms_Å": {"O": [2.05, 2.19, 2.56, 2.83], "Zr": [2.64, 2.8, 2.91]}, "guest_off_its_site_Å": 1.11, "largest_move_of_a_host_atom_Å": 0.94, "the_cell's_moment_μB": 0, "highest_filled_orbital": {"eV": 3.13, "percent_on_the_guest": 43}, "lowest_empty_orbital": {"eV": 6.53, "percent_on_the_guest": 0}}}}}, "structure": {"host": {"relaxed_in": "r²SCAN", "relaxed_by": "our DFT code", "cell": {"a": 5.286, "b": 5.072, "c": 5.097}, "sites": [["Zr", "4a", 0.0306, 0.2335, 0], ["O", "4a", 0.1342, 0.4323, 0.3583], ["O", "4a", 0.2294, 0.9637, 0.7512]], "starting_structure": "a calculated one from the Materials Project"}, "defect_in_r²SCAN": {"supercell_vectors_Å": [[10.572, 0.0, 0.0], [5.286, -10.144, 0.0], [5.286, 0.0, -10.195]], "the_16_nearest_atoms_from_the_guest_by_charge_Å": {"+1": [["O", -1.0, 1.26, -0.8], ["O", 0.33, 0.9, 1.57], ["O", 1.53, 0.83, -0.72], ["O", 0.52, -1.22, -1.34], ["O", -1.36, -1.0, 0.85], ["O", 1.11, -1.35, 1.05], ["O", -2.09, -1.38, -1.63], ["Zr", 2.19, -0.1, 2.41], ["O", -2.29, 1.62, 1.7], ["Zr", 2.06, -0.11, -2.68], ["Zr", -0.49, -2.45, 2.31], ["Zr", 2.45, -2.55, -0.12], ["Zr", 2.45, 2.62, -0.14], ["O", 0.35, 0.9, -3.46], ["Zr", -0.52, 2.63, 2.42], ["Zr", -0.6, -2.48, -2.68]], "-1": [["O", -0.91, 1.46, -0.68], ["O", 0.44, 0.72, 1.68], ["O", 1.64, 0.66, -0.76], ["O", -1.6, -1.36, 1.26], ["O", 1.19, -1.76, 1.27], ["O", 1.12, -1.9, -1.46], ["O", -1.82, -1.48, -1.45], ["O", -2.22, 1.39, 1.79], ["Zr", 2.21, -0.38, 2.47], ["O", 0.43, 0.65, -3.32], ["Zr", 2.19, -0.4, -2.62], ["Zr", 2.55, 2.39, -0.05], ["Zr", -0.47, 2.41, 2.5], ["Zr", -0.42, 2.37, -2.63], ["Zr", -0.45, -2.66, 2.43], ["Zr", -2.77, 2.37, -0.04]], "-3": [["O", -1.12, 1.01, -1.02], ["O", 1.57, 0.26, -1.01], ["O", 0.19, -0.1, 2.71], ["O", 1.12, -2.2, 1.21], ["O", -1.74, -1.85, 1.16], ["O", -2.27, 0.9, 1.66], ["O", 1.04, -2.34, -1.57], ["Zr", 2.34, 1.92, -0.08], ["Zr", -0.48, 1.82, 2.42], ["O", -1.94, -1.92, -1.56], ["O", 0.8, 2.94, -1.39], ["Zr", 2.09, -0.87, 2.49], ["O", 1.06, 3.0, 1.2], ["Zr", -0.53, 1.97, -2.77], ["O", 2.85, 0.89, 1.75], ["Zr", -2.87, 1.96, -0.17]], "-5": [["O", 0.93, 0.58, -1.7], ["O", -0.28, -0.14, 2.24], ["O", -1.76, 0.94, -1.45], ["Zr", 1.9, 1.82, -0.28], ["O", 0.71, -2.5, 1.0], ["Zr", 1.64, -0.85, 2.09], ["Zr", -0.89, 1.84, 2.07], ["O", -2.14, -1.87, 0.86], ["O", 0.59, -2.28, -1.87], ["O", 2.53, 0.98, 1.61], ["O", -2.73, 0.93, 1.39], ["O", 0.65, 3.03, 0.9], ["O", 0.34, 3.06, -1.68], ["Zr", -0.88, 1.82, -2.95], ["O", -2.35, -1.94, -1.87], ["Zr", 1.62, -0.81, -3.09]]}}}, "notes": {"on all the methods": ["Charges from +1 to −5 were calculated, in a supercell of 96 atoms whose images lie 10.6 Å apart. There, at one mean-value k-point, away from Γ, VASP relaxed 44 defect structures with PBEsol, and then, with r²SCAN, the best at each charge that the defect held. A relaxation stops, often at its first step in the second functional, once it is predicted to gain under 4 meV more in the first or 8 meV in the second (16 after its first step), and that gain is counted. One that runs out of steps may have up to 50 meV left. The size correction (after Kumagai and Oba) uses a static permittivity of 22 to 28 by axis. Of the structures in PBEsol, 20 began from random distortions, at charges of +1, 0 and −1. Where PBEsol left other forms near the best there, the lowest few were relaxed in r²SCAN too. Last, three in PBEsol began from the best structure of a nearby charge. That stage found no clearly lower state that is counted. After all that, five more structures were supplied, since other runs of ours suggested a lower state or a further stable charge. At −3 and −5 there were two that we had relaxed from the same defect's structure in a like crystal. At −2, −4 and −5 there were three that we had relaxed from the structure that was supplied at the next charge. Each was relaxed in r²SCAN in the first supercell and, if it was sound there, in the larger one, which decides. At −2, −3, −4 and −5 it gave the only state that the defect holds by itself in r²SCAN. This study's search in PBEsol hadn't reached −2, −3, −4 and −5.", "Only the nearest neighbours are listed, so longer bonds may be left out.", "Every value leaves out spin–orbit coupling, which in r²SCAN hardly changes the host's gap.", "The host was relaxed with its symmetry kept. On a coarser k-mesh that both codes took, VASP's gap with the supercell's PAW files differs from our DFT code's in HSE06 by +0.004 eV (+0.1%), and in DD-RSH-CAM by +0.013 eV (+0.2%).", "DD-RSH-CAM's share of exact exchange comes from the electronic permittivity in r²SCAN, and wasn't made self-consistent. Fitted to the screening in the random-phase approximation on r²SCAN's bands, its inverse range is 1.49 Å⁻¹.", "The search can still miss a lower structure. In 91 settled defects of a random sample, twelve further random starting structures at each charge that they held lowered the least energy at some Fermi level by over 0.1 eV in 11, in r²SCAN's first supercell. The median of those falls was 0.4 eV (17% of the gap), and the largest 1.9 eV. Counting unstable charges too, 27 of 424 states fell by over 0.1 eV. This record's values include no such further random structures.", "To scale any error here, 0.1 eV is 1.8% of this crystal's gap in HSE06. The tests and other runs of ours that the methods' notes cite mostly used earlier builds of the programs."], "on r²SCAN": ["Aligned by the mean electrostatic potential, HSE06's valence-band top lies 0.73 eV below r²SCAN's, and its conduction-band bottom 0.38 eV above r²SCAN's, whose gap is 4.39 eV with the supercell's settings. Unless it is said below, a deep level stays put while those edges move, so its depth changes by that edge's shift.", "With r²SCAN, VASP also relaxed the states that are stable or nearly so in a larger supercell, of 192 atoms whose images lie 14.4 Å apart, and corrected them likewise. That changed their energies by +0.04 eV at +1, 0.00 eV at 0, −0.02 eV at −1, −0.02 eV at −2, −0.03 eV at −3, +0.02 eV at −4 and −0.15 eV at −5. The results include those changes, while the structures and the relaxation that follows a capture are the first cell's. Any other charge takes the change of the nearest one that was repeated. Counting from the valence-band top, the first cell alone gave (+1/−1) at 2.50 eV; (−1/−3) at 4.52 eV; (−3/−5) at 4.81 eV.", "The level (+1/−1) takes more than one electron at once (negative U), and there the charge 0 lies 0.38 eV higher. The level (−1/−3) takes more than one electron at once (negative U), and there the charge −2 lies 0.44 eV higher. The level (−3/−5) takes more than one electron at once (negative U), and there the charge −4 lies 0.47 eV higher.", "At a charge of +1, it has 6 O at 1.80 to 2.04 Å, where Zr had 7 O at 2.04 to 2.27 Å (of which 1 O is now 2.98 Å away), and lies 0.3 Å off the site. At a charge of −1, it has 3 O at 1.84 to 1.92 Å, where Zr had 7 O at 2.04 to 2.27 Å (of which 4 O are now 2.45 to 2.75 Å away), and lies 0.4 Å off the site. At a charge of −3, it has 2 O at 1.82 to 1.89 Å, where Zr had 7 O at 2.04 to 2.27 Å (of which 5 O are now 2.72 to 3.14 Å away), and lies 0.8 Å off the site, and one O atom has moved 1.1 Å away from the defect's site. At a charge of −5, it has 2 O at 2.02 to 2.27 Å, where Zr had 7 O at 2.04 to 2.27 Å (of which 5 O are now 2.47 to 3.58 Å away), and lies 1.1 Å off the site, and one O atom has moved 1.0 Å away from the defect's site.", "At a charge of 0 the defect can capture a hole from the valence-band top, which frees 2.85 eV. The atoms then move, by 4.5 amu^½ Å in mass-weighted distance, and give 1.69 eV to phonons, so the emission peaks at 1.17 eV. Of that relaxation, 0.30 eV is the correction for the cell's size, mostly for the ions' polarisation beyond it. The motion and its forces are only those within the cell. By the forces that set off that motion, the phonons' mean energy is 42 meV, and so the Huang–Rhys factor is 40. That makes the band 0.63 eV wide at half its height in the cold, and 0.77 eV at 300 K. The two states' parabolas cross 0.20 eV up, which is the classical barrier to capture without light. Any error in HSE06's gap passes into these energies. This capture is at the level (+1/0), 2.85 eV above the valence-band top and 2.64 eV below the conduction-band bottom. That isn't among the levels above, since the state at a charge of 0 misses being stable by 0.38 eV where it comes nearest. In that state, with one unpaired electron and 62% of the atoms' spin on one As and two O, it has 5 O at 1.81 to 2.23 Å, where Zr had 7 O at 2.04 to 2.27 Å (of which 2 O are now 2.56 to 2.81 Å away), and lies 0.4 Å off the site. Stiff modes rule the phonons' mean energy, so the Huang–Rhys factor is a lower bound. The hole is taken from its band's edge, though by this method it first traps itself in this crystal, by 0.52 eV, which would lower the zero-phonon line by as much. In our tests of an earlier version of this method in GaN, emission peaks were 0.15 to 0.9 eV too low, or 4 to 26% of its gap.", "At a charge of −5 the correction for the cell's size is 2.1 eV. It takes the charge as a point, and hasn't been tested here at so high a charge, so what rests on that state is less sure than usual. The study stops at a charge of −5, though the defect may have room for more electrons. So a level may be missing, and the formation energy too high where the Fermi level is high.", "O₂ is taken as no richer than at 1000 K and 1 bar, and all else is at 0 K. With the Fermi level less than 1.09 eV above the valence-band top, or less than 1.63 eV below the conduction-band bottom, its energy is below zero, so it would form until it had pushed the Fermi level back.", "The size correction reaches 2.1 eV in the first supercell, so the energy at a charge of −5 is less sure. HSE06 often makes so wide a gap too narrow, by a few tenths of an eV or, in the widest, by over 2 eV, so levels may lie further from one edge or both than is given, and one just inside the true gap may be missed. The edges' error also passes into the formation energies of charged states, and of those with a shallow or localised carrier.", "The chemical potentials rest on energies at 0 K in r²SCAN, by our DFT code, of the elements, the host and any competing phases, each relaxed within its symmetry and searched for lower magnetic states in small cells. Those phases were picked from lists of known and predicted crystals by earlier calculations and learned potentials' estimates, so one may have been missed. Unmeasured cells that seem to be only the host with a little of the guest weren't counted.", "The potentials depend on a compound of which our lists have no measured structure. If it isn't really so stable, the defect would usually cost less."], "on HSE06": ["Our DFT code then relaxed the perfect cell and nine of the defect's structures in HSE06, on the same lattice. The perfect cell's atoms moved by up to 0.02 Å, which gained 0.05 eV, and the defect's structures were given the same moves beforehand. The valence-band top and the gap of 5.53 eV are HSE06's by our DFT code for the crystal's own cell, whose atoms were relaxed likewise, but on a k-mesh and with its symmetry kept. That widened the gap by 0.03 eV.", "At each structure's end our DFT code searched for a lower electronic state, with the net spin free. The atoms were held in that search, so it can miss a state that is lower only once they have moved. For the states that count it found none more than 0.03 eV lower.", "Last, this hybrid relaxed the defect straight from each supplied structure. At −2, −3, −4 and −5 that gave the state that counts, whose gain on relaxing is from there.", "With r²SCAN, VASP also relaxed the states that are stable or nearly so in a larger supercell, of 192 atoms whose images lie 14.4 Å apart, and corrected them likewise. That changed their energies by +0.04 eV at +1, 0.00 eV at 0, −0.02 eV at −1, −0.02 eV at −2, −0.03 eV at −3, +0.02 eV at −4 and −0.15 eV at −5. HSE06 wasn't run in that cell, and its energies at those charges are given the same changes. Any other charge takes the change of the nearest one that was repeated.", "As the Fermi level rises through the gap, the defect's charge goes from +1 to −1, then −3, then −5. (+1/−1) lies 2.54 eV above the valence-band top and 2.99 eV below the conduction-band bottom. It takes more than one electron at once (negative U), and there the charge 0 lies 0.56 eV higher. (−1/−3) lies 4.61 eV above the valence-band top and 0.92 eV below the conduction-band bottom. It takes more than one electron at once (negative U), and there the charge −2 lies 0.55 eV higher. (−3/−5) lies 4.78 eV above the valence-band top and 0.75 eV below the conduction-band bottom. It takes more than one electron at once (negative U), and there the charge −4 lies 0.56 eV higher.", "Counting from the valence-band top, the study from r²SCAN's energies, in HSE06's gap of 5.50 eV on r²SCAN's structure, has (+1/−1) at 2.48 eV; (−1/−3) at 4.51 eV; (−3/−5) at 4.75 eV.", "At a charge of +1, it has 6 O at 1.78 to 2.04 Å, where Zr had 7 O at 2.04 to 2.29 Å (of which 1 O is now 3.04 Å away), and lies 0.3 Å off the site. At a charge of −1, it has 3 O at 1.82 to 1.89 Å, where Zr had 7 O at 2.04 to 2.29 Å (of which 4 O are now 2.53 to 2.84 Å away), and lies 0.4 Å off the site. At a charge of −3, it has 2 O at 1.82 to 1.88 Å, where Zr had 7 O at 2.04 to 2.29 Å (of which 5 O are now 2.72 to 3.20 Å away), and lies 0.9 Å off the site, and one O atom has moved 1.1 Å away from the defect's site. At a charge of −5, it has 2 O at 2.02 to 2.24 Å, where Zr had 7 O at 2.04 to 2.29 Å (of which 5 O are now 2.51 to 3.64 Å away), and lies 1.1 Å off the site, and one O atom has moved 1.0 Å away from the defect's site.", "The defect's own relaxation in HSE06 gained 0.04 eV at +1, 0.01 eV at 0, 0.05 eV at −1, 0.03 eV at −2, 0.03 eV at −3, 0.04 eV at −4 and 0.04 eV at −5.", "At a charge of −5 the correction for the cell's size is 2.0 eV. It takes the charge as a point, and hasn't been tested here at so high a charge, so what rests on that state is less sure than usual. The study stops at a charge of −5, though the defect may have room for more electrons. So a level may be missing where the Fermi level is high.", "HSE06 often makes so wide a gap too narrow, by a few tenths of an eV or, in the widest, by over 2 eV, so levels may lie further from one edge or both than is given, and one just inside the true gap may be missed."], "on DD-RSH-CAM": ["Our DFT code then relaxed the perfect cell and nine of the defect's structures in DD-RSH-CAM, on the same lattice. The perfect cell's atoms moved by up to 0.06 Å, which gained 0.20 eV, and the defect's structures were given the same moves beforehand. The valence-band top and the gap of 6.48 eV are DD-RSH-CAM's by our DFT code for the crystal's own cell, whose atoms were relaxed likewise, but on a k-mesh and with its symmetry kept. That widened the gap by 0.08 eV. DD-RSH-CAM's share of exact exchange falls from 100% at short range to 20% at long range, which is the inverse of the crystal's electronic permittivity, and is half way between at 0.3 Å. Where a band edge is made of d levels whose shell isn't full, DD-RSH-CAM's gap can be far too wide: by 1 to 3 eV in the monoxides from MnO to NiO (Liu et al., 2020, J. Phys.: Condens. Matter 32, 015502). In our tests it is 0.7 eV too wide in TiO₂, whose shell is empty, and in LiCoO₂, whose cobalt has no moment, it is 6.5 eV where HSE06 gives 4.2.", "At each structure's end our DFT code searched for a lower electronic state, with the net spin free. The atoms were held in that search, so it can miss a state that is lower only once they have moved. For the states that count it found none more than 0.03 eV lower.", "Last, this hybrid relaxed the defect straight from each supplied structure. At −2, −3, −4 and −5 that gave the state that counts, whose gain on relaxing is from there.", "With r²SCAN, VASP also relaxed the states that are stable or nearly so in a larger supercell, of 192 atoms whose images lie 14.4 Å apart, and corrected them likewise. That changed their energies by +0.04 eV at +1, 0.00 eV at 0, −0.02 eV at −1, −0.02 eV at −2, −0.03 eV at −3, +0.02 eV at −4 and −0.15 eV at −5. DD-RSH-CAM wasn't run in that cell, and its energies at those charges are given the same changes. Any other charge takes the change of the nearest one that was repeated.", "As the Fermi level rises through the gap, the defect's charge goes from +1 to −1, then −3, then −5. (+1/−1) lies 3.24 eV above the valence-band top and 3.24 eV below the conduction-band bottom. It takes more than one electron at once (negative U), and there the charge 0 lies 0.66 eV higher. (−1/−3) lies 5.27 eV above the valence-band top and 1.21 eV below the conduction-band bottom. It takes more than one electron at once (negative U), and there the charge −2 lies 0.62 eV higher. (−3/−5) lies 5.37 eV above the valence-band top and 1.10 eV below the conduction-band bottom. It takes more than one electron at once (negative U), and there the charge −4 lies 0.62 eV higher.", "Counting from the valence-band top, the study from r²SCAN's energies, in HSE06's gap of 5.5 eV, has (+1/−1) at 2.48 eV; (−1/−3) at 4.51 eV; (−3/−5) at 4.75 eV. That puts (+1/−1) 3.02 eV, (−1/−3) 0.98 eV and (−3/−5) 0.75 eV below HSE06's conduction-band bottom.", "At a charge of +1, it has 6 O at 1.77 to 2.05 Å, where Zr had 7 O at 2.03 to 2.33 Å (of which 1 O is now 3.08 Å away), and lies 0.3 Å off the site. At a charge of −1, it has 3 O at 1.79 to 1.85 Å, where Zr had 7 O at 2.03 to 2.33 Å (of which 4 O are now 2.58 to 2.91 Å away), and lies 0.5 Å off the site. At a charge of −3, it has 2 O at 1.80 to 1.86 Å, where Zr had 7 O at 2.03 to 2.33 Å (of which 5 O are now 2.72 to 3.25 Å away), and lies 0.9 Å off the site, and one O atom has moved 1.1 Å away from the defect's site. At a charge of −5, it has 2 O at 2.05 to 2.19 Å, where Zr had 7 O at 2.03 to 2.33 Å (of which 5 O are now 2.56 to 3.68 Å away), and lies 1.1 Å off the site, and one O atom has moved 0.9 Å away from the defect's site.", "The defect's own relaxation in DD-RSH-CAM gained 0.09 eV at +1, 0.05 eV at 0, 0.14 eV at −1, 0.11 eV at −2, 0.12 eV at −3, 0.12 eV at −4 and 0.15 eV at −5.", "At a charge of −5 the correction for the cell's size is 1.9 eV. It takes the charge as a point, and hasn't been tested here at so high a charge, so what rests on that state is less sure than usual. The study stops at a charge of −5, though the defect may have room for more electrons. So a level may be missing where the Fermi level is high."]}, "run_times": ["HSE06 single point, with a search for lower states, in our DFT code (96 atoms): 512 s on 8 vCPUs (AMD EPYC).", "HSE06 relaxation, with a search for lower states, in our DFT code (96 atoms): 405 s on 8 vCPUs (AMD EPYC).", "HSE06 band edges of the host in our DFT code (12 atoms): 16 s on 16 vCPUs (AMD EPYC).", "HSE06 relaxation of the host's own cell in our DFT code (12 atoms): 37 s on 8 vCPUs (AMD EPYC).", "HSE06 band edges of the host in our DFT code (12 atoms): 73 s on 8 vCPUs (Intel Xeon).", "HSE06 relaxation, with a search for lower states, in our DFT code, 4 runs (96 atoms): 19 to 47 s each on one H200.", "DD-RSH-CAM single point, with a search for lower states, in our DFT code (96 atoms): 825 s on 8 vCPUs (AMD EPYC).", "DD-RSH-CAM relaxation, with a search for lower states, in our DFT code (96 atoms): 855 s on 8 vCPUs (AMD EPYC).", "DD-RSH-CAM band edges of the host in our DFT code (12 atoms): 26 s on 16 vCPUs (AMD EPYC).", "DD-RSH-CAM relaxation of the host's own cell in our DFT code (12 atoms): 79 s on 8 vCPUs (AMD EPYC).", "DD-RSH-CAM band edges of the host in our DFT code (12 atoms): 36 s on 8 vCPUs (AMD EPYC).", "DD-RSH-CAM relaxation, with a search for lower states, in our DFT code, 4 runs (96 atoms): 31 to 60 s each on one H200.", "HSE06 relaxation, with a search for lower states, in our DFT code, 5 runs (96 atoms): 21 to 43 s each on one H100.", "DD-RSH-CAM relaxation, with a search for lower states, in our DFT code, 5 runs (96 atoms): 34 to 52 s each on one H100.", "HSE06 single point of a reference in our DFT code, 2 runs (2 atoms): 41 to 57 s each on 8 vCPUs (AMD EPYC).", "r²SCAN single point, with a search for lower states, in our DFT code, 5 runs (96 atoms): 73 to 127 s each on 8 vCPUs (AMD EPYC, AMD EPYC 9755, Intel Xeon).", "r²SCAN single point of a reference in our DFT code, 2 runs (2 atoms): 6 to 8 s each on 8 vCPUs (AMD EPYC).", "G₀W₀ of the host in our DFT code (12 atoms): 18 s on 16 vCPUs (AMD EPYC).", "G₀W₀ of a doped supercell in our DFT code, 2 runs (96 atoms): 102 to 164 s each on 16 vCPUs (AMD EPYC, Intel Xeon)."]}